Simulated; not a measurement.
{"formula": "Sr2Au4AlSn3", "space_group": "P-4m2", "property": "plasma frequency and Fermi velocity", "method": {"name": "r²SCAN", "program": "The DFT code and BoltzTraP2 26.3.1", "known_error": "In our tests on 28 metals, its plasma frequencies missed the measured ones by 13% in the median and were mostly too high, most of all in the magnets Fe and FeSn, at 1.7 and 2.6 times the measured."}, "notes": ["BoltzTraP2 interpolated the bands from 225 irreducible k-points. The sums over the Fermi surface are at 300 K, without spin–orbit coupling. The plasma frequency is Drude's, unscreened. All electrons are taken to have one mean free path λ, which isn't calculated. Correlations that make electrons heavier are left out."], "values": {"plasma_frequency_eV": 5.28, "rms_fermi_velocity_1e5_m_per_s": 8.27, "resistivity_times_mean_free_path_1e-16_ohm_m2": 15.2, "lowest_plasma_frequency_eV": 4.98, "highest_plasma_frequency_eV": 5.42, "resistivity_times_mean_free_path_along_best_axis_1e-16_ohm_m2": 14.0, "resistivity_times_mean_free_path_along_worst_axis_1e-16_ohm_m2": 18.5}, "structure": {"cell": {"a": 4.605, "c": 11.305}, "sites": [["Sr", "2g", 0, 0.5, 0.2454], ["Au", "1a", 0, 0, 0], ["Au", "1b", 0.5, 0.5, 0], ["Au", "2g", 0, 0.5, 0.6254], ["Al", "1c", 0.5, 0.5, 0.5], ["Sn", "1d", 0, 0, 0.5], ["Sn", "2g", 0, 0.5, 0.8651]], "relaxed_in": "r²SCAN", "starting_structure": "a calculated one from the Alexandria database"}, "ground_state": {"method": "r²SCAN", "program": "dft", "energy_above_hull_meV_per_atom": 23, "magnetic_order": "none"}, "notes_on_the_results": {"notes": ["The plasma frequency is 5.42 eV in the ab plane and 4.98 along c, with a root mean square of 5.28. On their own k-mesh, these sums have 0.37 states per eV and atom at the Fermi level.", "The resistivity times λ is 14.0 × 10⁻¹⁶ Ω m² in the ab plane and 18.5 along c, with a harmonic mean of 15.2."]}, "run_times": {"this_property": ["r²SCAN single point with band energies (10 atoms, 196 k-points, bands at 40 k-points): 27 s on 4 vCPUs (AMD EPYC).", "r²SCAN single point with band energies, 4 runs (10 atoms, 196 k-points): from 17 s (bands at 92 k-points) to 40 s (bands at 320 k-points) on 16 vCPUs (AMD EPYC), summing to 2.0 min.", "BoltzTraP2, band interpolation and Boltzmann transport, 3 runs (10 atoms, 6 bands): from 8 s (40 irreducible k-points) to 11 s (225 irreducible k-points) on 4 vCPUs (AMD EPYC), summing to 27 s.", "Together these used 36 vCPU-minutes."]}}